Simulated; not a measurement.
{"formula": "Rb3Y2UTe6", "space_group": "C2/m", "property": "magnetic ordering temperature, exchange couplings and magnons", "method": {"name": "r²SCAN+rVV10 fit to collinear orders' energies, with a classical Monte Carlo", "program": "The DFT code and UppASD 6.0.2", "known_error": "Our tests had too few crystals with such spins to give its error."}, "notes": ["These values belong to the calculated collinear order, which may well not be the real one, and another order would have others.", "The couplings are from the energies of collinear orders, with the relaxed crystal held. 10 runs were made, in cells of up to 24 atoms. The k-meshes have 24 to 32 points.", "The Curie–Weiss temperature is much rougher than an ordering temperature, and can have the wrong sign where couplings compete.", "With the same couplings, quantum spins S would have mean-field and Curie–Weiss temperatures (S + 1)/S times as large as these classical ones.", "The remaining notes are on the crystal's structure and ground state.", "A partly filled 5f shell has several states in r²SCAN, and a calculation can end in one that is up to 0.1 eV per atom above the lowest, with another gap and another ranking of the magnetic orders.", "The ground state's moments on uranium are the spins alone, without the orbital moments that spin–orbit coupling brings. The real moments on uranium, and their order, may be quite different, or they may vanish.", "The ground state's two gaps alone don't show whether spin–orbit coupling has inverted the bands.", "With spin–orbit coupling a gap in r²SCAN+rVV10 is usually too narrow, unless the bands are inverted, so it needn't be nearer the real one than the gap without.", "r²SCAN+rVV10 can choose the wrong magnetic order, or give one to a crystal that really has none."], "caution": "Some of these results are doubtful; see the notes after them.", "values": {"curie_temperature_K": null}, "structure": {"cell": {"a": 7.857, "b": 13.607, "c": 8.835, "beta": 107.25}, "sites": [["Rb", "2a", 0, 0, 0], ["Rb", "4g", 0, 0.3355, 0], ["Y", "4h", 0, 0.1669, 0.5], ["U", "2d", 0, 0.5, 0.5], ["Te", "4i", 0.2272, 0, 0.7033], ["Te", "8j", 0.2384, 0.3298, 0.7042]], "relaxed_in": "r²SCAN+rVV10", "starting_structure": "a calculated one from the Alexandria database"}, "ground_state": {"method": "r²SCAN+rVV10", "program": "dft", "energy_above_hull_meV_per_atom": 2, "magnetic_order": "ferromagnetic", "kind_of_order_is_decided_in_this_method": false}, "notes_on_the_results": {"notes": ["Those differ slightly, which adds to the error of any difference between the runs, and can by itself fail a check.", "The fit is too poor for any of the figures below to be given as a value. Such a misfit comes from couplings of more than two spins, from orbitals that are filled differently in different orders, or from longer couplings than could be fitted.", "They are fitted to E = −Σ J e·e over pairs of unit vectors, so a positive J favours parallel spins. There are 3 couplings, out to 8.8 Å, which take in those of longer bonds. Of the couplings, 1 is too small to tell from none, and taken as none. The fit misses the energies by 0.05 meV per spin, where those energies span 0.57 meV per spin. The spins are U 3.0 μB, by the orders' net moments. Spin–orbit coupling is left out, and the functional describes the f moments of U badly, so what follows may be far from the truth.", "The chief couplings in meV, each with the first atom's number of such neighbours: U–U +0.13 (2 at 7.86 Å), +0.12 (4 at 7.86 Å).", "All of one atom's couplings add up to: U +0.75 meV.", "In the model this order is stable against every small turn, so no spiral, canting or other order lies lower.", "In a classical Monte Carlo (UppASD) it orders at 1.4 K, against 2.9 K in mean field. In one direction its order has next to no stiffness, since its layers or chains are hardly coupled or since couplings cancel, and a lone layer or chain of such spins never quite orders. So the Monte Carlo's figure is only an estimate: the temperature at which the order spreads across the finite sample that was simulated, or across one of its layers. Whether and where the real crystal orders would depend on its anisotropy and on quantum fluctuations, which are left out. The Curie–Weiss temperature is +2.9 K for these classical spins.", "Magnons, by UppASD's linear spin-wave theory without anisotropy: their band is 0.75 meV wide, and some spins twist almost freely, at least in one direction, so no stiffness is given for the long waves.", "The remaining notes are on the crystal's structure and ground state.", "The magnetic order is undecided, since the lowest states are too close to rank with confidence. The spins lie 7.9 Å or more apart and hardly couple, so they would be paramagnetic at all but the lowest temperatures.", "The gap depends on the order: in r²SCAN+rVV10 and on the same k-points, another state, with opposed spins and no net moment, has a gap that is 0.09 eV wider.", "In r²SCAN+rVV10, a gap as narrow as this crystal's is often half the real one, or less."]}, "run_times": {"this_property": ["r²SCAN+rVV10 single point, 4 runs (24 atoms, 24 k-points, spin-polarised): 63 s to 2.4 min each on 16 vCPUs, summing to 6.2 min.", "r²SCAN+rVV10 single point, 6 runs (24 atoms, spin-polarised): from 60 s (24 k-points) to 2.7 min (30 k-points) on 16 vCPUs (Intel Xeon), summing to 10 min.", "UppASD, classical Heisenberg Monte Carlo temperature scan with the model's ground state and spin waves (1 spin and 3 couplings per cell, supercells of some thousands of spins): 36 s on 16 vCPUs (Intel Xeon).", "Together these used 4.6 vCPU-hours."]}}